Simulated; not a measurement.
{"formula": "Nb3Rh", "space_group": "Pm-3n", "property": "lattice thermal conductivity", "of": {"temperature_K": 300}, "method": {"name": "the phonons' Boltzmann equation with three-phonon, four-phonon and isotope scattering but none by electrons, and wave-like tunnelling between branches, on forces from r²SCAN", "program": "The DFT code, phono3py 4.13 and FourPhonon 1.3, with our own scripts for the force constants", "known_error": "In our test on six metals, against the lattice's part in published calculations that have the electrons' scattering, three came within 15% and three were about 2 to 4 times too high, and four carbides and nitrides that we checked for their high values were 4 to 9 times too high."}, "notes": ["The conductivity is a mean over directions, for the perfect lattice as it is at 0 K, whether or not that survives to this temperature.", "The force constants were fitted to the forces in 62 randomly displaced supercells, without the long-range forces of Born charges, which need a gap.", "In r²SCAN the crystal has no gap, or one of under 0.1 eV. Heat that electrons carry, which is most of a good metal's, is left out, and so is their scattering of phonons. In our test, InAs, InSb and black phosphorus, whose calculated gaps are under 0.1 eV, came within 13% of their measured conductivities. Cu, TiC and θ-TaN came within 15% of the lattice's part in published calculations that have that scattering, but W was 4 times as high. Al was about 2 to 3.5 times as high as published even without it.", "The strongest bonds set the cubic forces' share, which says little of a loosely held atom.", "The carriers' medians are weighted by the heat that each mode carries, and that of the free path needn't be the product of the other two. These medians follow whichever modes still carry the heat, so more scattering can raise them.", "Branches are counted from the lowest at each wavevector.", "The phonons' mesh has 1,331 wavevectors, and a listed mode's share of the heat is that of all its equivalent wavevectors together. The modes nearest Γ also stand for the longer waves that the mesh misses, so their shares, and those of the lowest frequencies, depend on the mesh.", "Tunnelling between branches is in the conductivity, and is left out of the shares of the heat and of the medians. Tunnelling isn't calculated again for any figure in grains, with one isotope or without four-phonon scattering.", "The grains' walls are taken to scatter every phonon.", "The heat capacity and the diffusivity too are the vibrations' alone.", "The supercells' electrons are smeared by 0.2 eV, which weakens any anomaly that comes from the Fermi surface.", "Wavevectors q are in the reciprocal axes of the conventional cell."], "caution": "Some of these results are doubtful; see the notes after them.", "structure": {"cell": {"a": 5.149}, "sites": [["Nb", "6c", 0.25, 0, 0.5], ["Rh", "2a", 0, 0, 0]], "relaxed_in": "r²SCAN", "starting_structure": "a measured one from the Crystallography Open Database"}, "values": {"conductivity_W_per_m_K": 36, "isotopically_pure_conductivity_W_per_m_K": 36, "conductivity_in_100_nm_grains_W_per_m_K": 21, "lattice_thermal_diffusivity_mm2_per_s": 15, "isochoric_heat_capacity_MJ_per_m3_K": 2.3, "heat_carriers": {"median_free_path_nm": 60, "median_speed_km_per_s": 2.4, "median_lifetime_ps": 28, "percent_of_heat_capacity_that_carries_half_the_heat": 6.8}, "frequency_below_which_heat_is_carried_cm-1": {"50%": 114, "90%": 193}, "percent_of_heat_by_frequency_cm-1": {"0 to 25": 5, "25 to 50": 12, "50 to 75": 10, "75 to 100": 14, "100 to 125": 15, "125 to 150": 12, "150 to 175": 13, "175 to 200": 12, "200 to 225": 3, "over 225": 4}, "percent_of_heat_by_branch": {"1": 16, "2": 13, "3": 18, "4": 4, "5": 3, "6": 3, "7 to 24": 42}, "modes_that_carry_the_most_heat": [{"branch": 3, "at": "q = (1/11, 1/11, 0)", "equivalent_wavevectors": 12, "frequency_cm-1": 49, "speed_km_per_s": 5.7, "lifetime_ps": 80, "percent_of_heat": 3.3}, {"branch": 3, "at": "q = (1/11, 0, 0)", "equivalent_wavevectors": 6, "frequency_cm-1": 37, "speed_km_per_s": 6.3, "lifetime_ps": 76, "percent_of_heat": 2.2}, {"branch": 2, "at": "q = (1/11, 0, 0)", "equivalent_wavevectors": 6, "frequency_cm-1": 17, "speed_km_per_s": 2.8, "lifetime_ps": 310, "percent_of_heat": 1.8}, {"branch": 1, "at": "q = (1/11, 0, 0)", "equivalent_wavevectors": 6, "frequency_cm-1": 17, "speed_km_per_s": 2.8, "lifetime_ps": 310, "percent_of_heat": 1.8}, {"branch": 3, "at": "q = (2/11, 1/11, 1/11)", "equivalent_wavevectors": 24, "frequency_cm-1": 83, "speed_km_per_s": 5.2, "lifetime_ps": 33, "percent_of_heat": 1.7}, {"branch": 1, "at": "q = (1/11, 1/11, 0)", "equivalent_wavevectors": 12, "frequency_cm-1": 23, "speed_km_per_s": 2.8, "lifetime_ps": 170, "percent_of_heat": 1.6}, {"branch": 3, "at": "q = (1/11, 1/11, 1/11)", "equivalent_wavevectors": 8, "frequency_cm-1": 58, "speed_km_per_s": 5.4, "lifetime_ps": 68, "percent_of_heat": 1.5}, {"branch": 3, "at": "q = (2/11, 1/11, 0)", "equivalent_wavevectors": 24, "frequency_cm-1": 78, "speed_km_per_s": 5.6, "lifetime_ps": 24, "percent_of_heat": 1.5}], "heat_capacity_weighted_anharmonic_linewidth_percent_of_frequency": 0.24, "cubic_forces_at_classical_thermal_displacements_percent_of_harmonic": 10, "four_phonon_percent_of_heat_carrying_phonons_scattering": 7, "tunnelling_percent_of_conductivity": 1}, "ground_state": {"method": "r²SCAN", "program": "dft", "energy_above_hull_meV_per_atom": 0, "magnetic_order": "none"}, "notes_on_the_results": {"notes": ["Its phonons live so long that scattering by electrons, which is left out, may well dominate. So the conductivity may be several times too high, and fall too fast with temperature.", "The conductivity would be 10% higher without four-phonon scattering, and 6% lower in the relaxation-time approximation.", "Our own correction for the longest sound waves, which phono3py's mesh samples poorly, gives 5% of the conductivity.", "A separate calculation of its harmonic spectrum, by frozen waves, found no imaginary mode at its own wavevectors."]}, "run_times": {"this_property": ["Drawing of randomly displaced supercells: 1 s on 4 vCPUs (Intel Xeon).", "r²SCAN single point, 66 runs: from 11 s (24 atoms, 48 k-points) to 84 s (24 atoms, 100 k-points) on 16 vCPUs, summing to 37 min.", "phono3py and FourPhonon, phonon Boltzmann transport with three-phonon scattering and randomly sampled four-phonon processes, after a fit of force constants to given forces (8 atoms, 1,331 three-phonon q-points): 77 s on 16 vCPUs (AMD EPYC).", "Together these used 10 vCPU-hours."]}}